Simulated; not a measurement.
{"formula": "Ag3Mg2RuO6", "space_group": "C2/m", "property": "altermagnetism and spin splitting", "method": {"name": "r²SCAN", "program": "dft", "known_error": "Its classing of a given order agreed with a second analysis for all 137 antiferromagnets in our tests, so it is as sure as the calculated order and structure."}, "notes": ["In the calculated order, spins are opposed in all of the Ru–Ru pairs at 5.22 Å and in none at 5.28 Å. The real crystal's pattern can be another.", "The remaining notes are on the crystal's structure and ground state.", "r²SCAN can choose the wrong magnetic order, or give one to a crystal that really has none."], "caution": "The crystal's structure or ground state is in some doubt; see the notes after the results.", "structure": {"cell": {"a": 5.283, "b": 8.993, "c": 6.422, "beta": 113.26}, "sites": [["Ag", "2a", 0, 0, 0], ["Ag", "4g", 0, 0.3306, 0], ["Mg", "4h", 0, 0.3341, 0.5], ["Ru", "2c", 0, 0, 0.5], ["O", "4i", 0.4003, 0, 0.6832], ["O", "8j", 0.0752, 0.1587, 0.3218]], "relaxed_in": "r²SCAN", "starting_structure": "a calculated one from the Alexandria database"}, "values": {"is_altermagnet": false, "largest_spin_moment_within_a_sphere_μB": 1.61}, "ground_state": {"method": "r²SCAN", "program": "dft", "energy_above_hull_meV_per_atom": 24, "magnetic_order": "antiferromagnetic"}, "notes_on_the_results": {"notes": ["It isn't an altermagnet, since a translation takes one spin's atoms to the other's, which makes the two spins' bands the same at every k-point. None of the orders that were searched is one.", "The remaining notes are on the crystal's structure and ground state.", "Started from a learned potential's guess instead, DFT relaxes the crystal into another form, with space group C2/m and 12.48 Å³ per atom, which is 98 meV per atom lower, and which the energy above the hull doesn't count.", "Without a U, the gap in r²SCAN of a compound with moments on an open d shell can be several times too narrow.", "The ground state leaves out spin–orbit coupling, which is strong on Ru, and can change or remove the moments, and with them the order and any gap."]}}